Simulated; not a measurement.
{"formula": "Ho(CH3ON)2(HCO2)3", "space_group": "C2", "property": "orbital make-up of the electronic states", "method": {"name": "r²SCAN, with Löwdin's projections of the states", "program": "our DFT code", "known_error": "In our tests on 61 crystals, our DFT code and VASP agreed within 0.05 eV on a centre and 1 point on a share nine times in ten, but another choice of orbitals often changes a share by 10 to 60% of itself, and typically moves a centre by 0.1 eV, or by 0.3 for an early metal's d and 0.7 for a metal's p."}, "notes": ["Our DFT code projects the states on free atoms' orbitals, made orthogonal by Löwdin's method, and our own script averages over energy, so counts and shares are approximate.", "A shell's centre is the mean energy of the middle 80% of its filled states, over all its element's atoms, and its marks are the means around their 10% and 90% points. Its count includes its share of the bonds, so a formally empty shell has one too.", "What a shell has below the lowest energy that is counted, as in the 2s bands of N, O and F, is left out, so its count can be short.", "Energies are from the valence-band top, and states are counted down to −12 eV. A shell may have gaps between its marks, so its centre is a mean and needn't be a level. Weight in a distant band can pull a mark far out, and the centre too.", "The shares of the highest filled and the lowest empty state are means over any states that are degenerate with them. Those within 0.3 eV can differ, since a flatter band nearby can outweigh that state.", "The rest of the states lies in shells that aren't named, such as most elements' outer s, or in no orbital, as between the atoms. Most metals' empty p shells aren't projected on, so their neighbours' counts and shares take in part of that weight.", "The d shell of Ho is wide enough to take in part of the neighbours' states, so its weight in the filled states can be too high.", "The remaining notes are on the crystal's structure and ground state.", "Another structure of this formula may hold other molecules, as an isomer does, and then isn't a form of the same compound.", "Ho is calculated as trivalent, with its 4f electrons held in the core, so their moment and levels are left out. Its PAW file is pslibrary's, regenerated with an added f projector that was set by agreement with VASP.", "The gap in r²SCAN is usually too narrow, but the 4f levels that are left out, above all Pr's and Tb's, can really lie inside a wide gap, and make the real one narrower still."], "caution": "The crystal's structure or ground state is in some doubt; see the notes after the results.", "structure": {"cell": {"a": 11.24, "b": 7.048, "c": 6.506, "beta": 108.93}, "sites": [["N", "4c", 0.151, 0, 0.9692], ["H", "2a", 0, 0.6039, 0], ["H", "4c", 0.0113, 0.978, 0.681], ["H", "4c", 0.1249, 0.1371, 0.9736], ["H", "4c", 0.1872, 0.148, 0.3881], ["H", "4c", 0.2197, 0.941, 0.0965], ["Ho", "2b", 0, 0.5179, 0.5], ["C", "2a", 0, 0.449, 0], ["C", "4c", 0.0884, 0.9002, 0.7979], ["C", "4c", 0.2386, 0.2195, 0.5421], ["O", "4c", 0.004, 0.3652, 0.831], ["O", "4c", 0.1116, 0.7322, 0.7652], ["O", "4c", 0.1473, 0.6857, 0.3713], ["O", "4c", 0.1755, 0.3309, 0.619]], "relaxed_in": "r²SCAN", "starting_structure": "a measured one from the Crystallography Open Database"}, "values": {"filled_shells": {"N 2p": {"electrons_per_atom": 4.1, "centre_eV": -5.19, "lower_mark_eV": -9.7, "upper_mark_eV": -0.6}, "H 1s": {"electrons_per_atom": 0.7, "centre_eV": -5.99, "lower_mark_eV": -9.7, "upper_mark_eV": -0.5}, "Ho 5d": {"electrons_per_atom": 1.2, "centre_eV": -3.96, "lower_mark_eV": -7.4, "upper_mark_eV": -0.8}, "C 2p": {"electrons_per_atom": 2.0, "centre_eV": -5.61, "lower_mark_eV": -8.6, "upper_mark_eV": -3.7}, "O 2p": {"electrons_per_atom": 4.7, "centre_eV": -2.75, "lower_mark_eV": -6.7, "upper_mark_eV": -0.4}}, "shares_within_0.3_eV_of_the_valence_band_top_percent": {"O 2p": 78, "H 1s": 10, "N 2p": 7, "C 2p": 2, "Ho 5d": 1, "the rest": 3}, "shares_within_0.3_eV_of_the_conduction_band_bottom_percent": {"C 2p": 52, "O 2p": 23, "N 2p": 11, "Ho 5d": 5, "H 1s": 1, "the rest": 8}, "shares_of_the_highest_filled_state_percent": {"O 2p": 78, "H 1s": 12, "N 2p": 3, "C 2p": 3, "the rest": 4}, "shares_of_the_lowest_empty_state_percent": {"C 2p": 52, "O 2p": 21, "N 2p": 12, "Ho 5d": 7, "H 1s": 1, "the rest": 8}}, "ground_state": {"method": "r²SCAN", "program": "our DFT code", "energy_above_hull_meV_per_atom": 121, "magnetic_order_without_4f_moments": "none"}, "notes_on_the_results": {"notes": ["The remaining notes are on the crystal's structure and ground state.", "Another structure of this formula, one from the Materials Project in space group C222_1, lies 7 meV per atom below the crystal."]}, "run_times": {"this_property": ["Our DFT code, r²SCAN single point with density of states (25 atoms, 100 k-points, 900-point k-mesh for the density of states): 59 s on 16 vCPUs (AMD EPYC)."]}}